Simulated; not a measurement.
{"formula": "CaSiN2", "space_group": "P2_1/c", "property": "effective masses", "method": {"name": "r²SCAN without spin–orbit coupling or phonons, as the bare bands' conductivity masses, averaged over each edge's carriers at 300 K", "program": "The DFT code and BoltzTraP2 26.3.1", "known_error": "In our tests against HSE06 with spin–orbit coupling, r²SCAN's mean masses were 8% off for the electrons of 12 semiconductors and 13% off for the holes of nine, which were mostly too light."}, "notes": ["A carrier's mass is the harmonic mean over directions.", "The distance to the next band is the least at one k-point, among the states within 0.1 eV of the edge.", "Coordinates of k are in the reciprocal axes of the conventional cell.", "The remaining notes are on the crystal's structure and ground state.", "The gap in r²SCAN is typically 20 to 30% too narrow, by our tests."], "caution": "Some of these results are doubtful; see the notes after them.", "structure": {"cell": {"a": 5.621, "b": 7.232, "c": 5.327, "beta": 111.81}, "sites": [["Ca", "4e", 0.1575, 0.092, 0.3224], ["Si", "4e", 0.3984, 0.6414, 0.4043], ["N", "4e", 0.2745, 0.0804, 0.9309], ["N", "4e", 0.3044, 0.6856, 0.0649]], "relaxed_in": "r²SCAN", "starting_structure": "a calculated one from the Alexandria database"}, "values": {"electron_mass_mₑ": 1.1, "electron_masses_by_direction_mₑ": {"at 3° from the normal to the bc plane": 0.91, "at 3° from c": 1.1, "along b": 1.3}, "electron_density_of_states_mass_mₑ": 2.2, "effective_density_of_conduction_states_at_300_K_per_cm3": 8.5e+19, "conduction_bottom_at": "near k = (0.36, 0, −0.24)", "distance_to_the_next_conduction_band_eV": 0.11, "hole_mass_mₑ": 1.5, "hole_masses_by_direction_mₑ": {"at 8° from [101]": 0.99, "along b": 1.4, "at 5° from [10−1]": 5.2}, "hole_density_of_states_mass_mₑ": 3.3, "effective_density_of_valence_states_at_300_K_per_cm3": 1.5e+20, "valence_top_at": "near k = (0.01, 0.44, −0.01)", "distance_to_the_next_valence_band_eV": 0.0}, "ground_state": {"method": "r²SCAN", "program": "dft", "energy_above_hull_meV_per_atom": 25, "magnetic_order": "none"}, "notes_on_the_results": {"notes": ["HSE06 puts the conduction bottom at Γ, so the electrons' masses may differ from these.", "The remaining notes are on the crystal's structure and ground state.", "The crystal lies 25 meV per atom above another structure of this formula, one from our own calculations in space group P2_12_12_1.", "Another structure of this formula, a measured one (COD 4311197) in space group Pbca, lies 10 meV per atom below the crystal."]}, "run_times": {"this_property": ["r²SCAN single point with band energies, 5 runs (16 atoms, 48 k-points): from 8 s (bands at 86 k-points) to 12 s (bands at 248 k-points) on 16 vCPUs (AMD EPYC), summing to 52 s.", "r²SCAN single point with band energies (16 atoms, 48 k-points, bands at 2 k-points): 7 s on 4 vCPUs (AMD EPYC).", "BoltzTraP2, band interpolation and Boltzmann transport (16 atoms, 6 bands, 580 irreducible k-points): 6 s on 4 vCPUs (AMD EPYC).", "Together these used 15 vCPU-minutes."]}}